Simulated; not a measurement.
{"formula": "TaCoSi", "space_group": "Pnma", "property": "band gap", "method": {"name": "HSE06, without phonons or spin–orbit coupling, but for the values that name the coupling", "program": "dft", "known_error": "In our tests HSE06 closed several narrow gaps, of up to 0.3 eV, and an optical one of 0.75 eV. A zero can also be false where the real crystal has a lower symmetry."}, "values": {"band_gap_eV": 0.0, "band_gap_with_spin_orbit_eV": 0.0}, "structure": {"cell": {"a": 6.179, "b": 3.631, "c": 6.972}, "sites": [["Ta", "4c", 0.0193, 0.25, 0.1799], ["Co", "4c", 0.1404, 0.25, 0.564], ["Si", "4c", 0.2756, 0.25, 0.883]], "relaxed_in": "r²SCAN", "starting_structure": "a calculated one from the Materials Project"}, "ground_state": {"method": "r²SCAN", "program": "dft", "energy_above_hull_meV_per_atom": 0, "band_gap_eV": 0.0, "band_gap_with_spin_orbit_eV": 0.0, "magnetic_order": "none"}, "notes_on_the_results": {"notes": ["The valence and conduction bands overlap, by at least 0.65 eV.", "When HSE06 is made self-consistent with spin–orbit coupling, any gap is still under 0.05 eV."]}, "run_times": {"this_property": ["HSE06 single point with band energies (12 atoms, 108 k-points, bands at 7 k-points): 2.8 min on 16 vCPUs (AMD EPYC).", "HSE06+SOC single point with band energies (12 atoms, 108 k-points, bands at 1 k-point): 4.2 min on 32 vCPUs (AMD EPYC).", "Together these used 3.0 vCPU-hours."]}}